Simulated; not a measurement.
{"formula": "Ba2GeO4", "space_group": "P2_1/c", "property": "shifts of the vibrations at Γ with pressure", "method": {"name": "harmonic modes at Γ, from force constants by perturbation theory in r²SCAN, in cells with 2% less and more volume, with the shape and atoms relaxed", "program": "The DFT code, with our own scripts for the modes and their slopes", "known_error": "In our tests on 14 insulators without moments, half of 62 measured slopes, all under 10 cm⁻¹ per GPa, were met within 0.4, and nine in ten within 1.1."}, "notes": ["A Grüneisen parameter is −d ln ν/d ln V, and a slope is that times the frequency over the bulk modulus, both at zero pressure and 0 K.", "Under 50 cm⁻¹ neither a Grüneisen parameter nor a slope counts as a value, since a small error in the forces can change them much.", "In our tests, two codes' Grüneisen parameters differed by up to 0.15 for lines above 170 cm⁻¹, and mostly by up to 0.4 for those from 90 to 150, and none under 90 was compared. For a line near 90 cm⁻¹ that pressure softens fast, they were −5.9 and −4.4.", "Polar modes are taken at their transverse frequencies.", "The cell's angles change too, so the axes' changes needn't add up to the volume's.", "The remaining notes are on the crystal's structure and ground state.", "The gap in r²SCAN is typically 20 to 30% too narrow, by our tests."], "structure": {"cell": {"a": 6.01, "b": 7.61, "c": 11.832, "beta": 118.13}, "sites": [["Ba", "4e", 0.0355, -0.0012, 0.3028], ["Ba", "4e", 0.3192, 0.658, 0.5793], ["Ge", "4e", 0.336, 0.2209, 0.5805], ["O", "4e", 0.1459, 0.1805, 0.1399], ["O", "4e", 0.231, 0.1826, 0.9269], ["O", "4e", 0.299, 0.5074, 0.073], ["O", "4e", 0.3457, 0.7222, 0.3249]], "relaxed_in": "r²SCAN", "starting_structure": "a calculated one from the Alexandria database"}, "values": {"highest_mode_slope_cm-1_per_GPa": 7.1, "highest_mode_gruneisen_parameter": 0.63, "least_gruneisen_parameter_of_modes_from_50_cm-1": -0.8, "modes": [{"frequency_cm-1": 48, "symmetry": "Au", "allowed_in": "infrared", "gruneisen_parameter": null, "slope_cm-1_per_GPa": null, "kinetic_energy_and_motion": "Ba 64%, O 25%"}, {"frequency_cm-1": 52, "symmetry": "Bg", "allowed_in": "Raman", "gruneisen_parameter": 1.9, "slope_cm-1_per_GPa": 1.4, "kinetic_energy_and_motion": "Ba 78%, O 15%"}, {"frequency_cm-1": 56, "symmetry": "Ag", "allowed_in": "Raman", "gruneisen_parameter": 1.4, "slope_cm-1_per_GPa": 1.1, "kinetic_energy_and_motion": "Ba 62%, O 29%"}, {"frequency_cm-1": 57, "symmetry": "Bu", "allowed_in": "infrared", "gruneisen_parameter": 1.0, "slope_cm-1_per_GPa": 0.8, "kinetic_energy_and_motion": "Ba 65%, Ge 19%, O 17%"}, {"frequency_cm-1": 68, "symmetry": "Au", "allowed_in": "infrared", "gruneisen_parameter": 0.4, "slope_cm-1_per_GPa": 0.4, "kinetic_energy_and_motion": "Ba 84%, O 16%"}, {"frequency_cm-1": 69, "symmetry": "Ag", "allowed_in": "Raman", "gruneisen_parameter": -0.8, "slope_cm-1_per_GPa": -0.8, "kinetic_energy_and_motion": "Ba 78%, O 21%"}, {"frequency_cm-1": 71, "symmetry": "Bg", "allowed_in": "Raman", "gruneisen_parameter": 1.6, "slope_cm-1_per_GPa": 1.6, "kinetic_energy_and_motion": "Ba 97%"}, {"frequency_cm-1": 74, "symmetry": "Ag", "allowed_in": "Raman", "gruneisen_parameter": 0.9, "slope_cm-1_per_GPa": 1.0, "kinetic_energy_and_motion": "Ba 85%"}, {"frequency_cm-1": 77, "symmetry": "Bu", "allowed_in": "infrared", "gruneisen_parameter": 0.1, "slope_cm-1_per_GPa": 0.1, "kinetic_energy_and_motion": "Ba 47%, O 42%"}, {"frequency_cm-1": 83, "symmetry": "Au", "allowed_in": "infrared", "gruneisen_parameter": 1.0, "slope_cm-1_per_GPa": 1.2, "kinetic_energy_and_motion": "Ba 93%"}, {"frequency_cm-1": 86, "symmetry": "Bg", "allowed_in": "Raman", "gruneisen_parameter": 0.9, "slope_cm-1_per_GPa": 1.1, "kinetic_energy_and_motion": "Ba 76%"}, {"frequency_cm-1": 86, "symmetry": "Ag", "allowed_in": "Raman", "gruneisen_parameter": 1.7, "slope_cm-1_per_GPa": 2.2, "kinetic_energy_and_motion": "Ba 92%"}, {"frequency_cm-1": 91, "symmetry": "Bg", "allowed_in": "Raman", "gruneisen_parameter": 0.9, "slope_cm-1_per_GPa": 1.3, "kinetic_energy_and_motion": "Ba 81%"}, {"frequency_cm-1": 91, "symmetry": "Ag", "allowed_in": "Raman", "gruneisen_parameter": 1.6, "slope_cm-1_per_GPa": 2.1, "kinetic_energy_and_motion": "Ba 86%"}, {"frequency_cm-1": 98, "symmetry": "Bu", "allowed_in": "infrared", "gruneisen_parameter": 1.5, "slope_cm-1_per_GPa": 2.1, "kinetic_energy_and_motion": "Ba 90%"}, {"frequency_cm-1": 98, "symmetry": "Ag", "allowed_in": "Raman", "gruneisen_parameter": 1.1, "slope_cm-1_per_GPa": 1.6, "kinetic_energy_and_motion": "Ba 78%"}, {"frequency_cm-1": 101, "symmetry": "Au", "allowed_in": "infrared", "gruneisen_parameter": 1.9, "slope_cm-1_per_GPa": 2.9, "kinetic_energy_and_motion": "Ba 79%, O 17%"}, {"frequency_cm-1": 106, "symmetry": "Bu", "allowed_in": "infrared", "gruneisen_parameter": 0.1, "slope_cm-1_per_GPa": 0.2, "kinetic_energy_and_motion": "O 47%, Ba 41%"}, {"frequency_cm-1": 107, "symmetry": "Au", "allowed_in": "infrared", "gruneisen_parameter": 2.2, "slope_cm-1_per_GPa": 3.4, "kinetic_energy_and_motion": "Ba 93%"}, {"frequency_cm-1": 113, "symmetry": "Ag", "allowed_in": "Raman", "gruneisen_parameter": 1.6, "slope_cm-1_per_GPa": 2.6, "kinetic_energy_and_motion": "Ba 46%, O 45%"}, {"frequency_cm-1": 114, "symmetry": "Au", "allowed_in": "infrared", "gruneisen_parameter": 1.1, "slope_cm-1_per_GPa": 1.8, "kinetic_energy_and_motion": "Ba 55%, O 34%"}, {"frequency_cm-1": 116, "symmetry": "Bg", "allowed_in": "Raman", "gruneisen_parameter": 0.5, "slope_cm-1_per_GPa": 0.8, "kinetic_energy_and_motion": "Ba 50%, O 27%, Ge 23%"}, {"frequency_cm-1": 122, "symmetry": "Bg", "allowed_in": "Raman", "gruneisen_parameter": 2.0, "slope_cm-1_per_GPa": 3.6, "kinetic_energy_and_motion": "Ba 69%, O 25%"}, {"frequency_cm-1": 126, "symmetry": "Bu", "allowed_in": "infrared", "gruneisen_parameter": 1.5, "slope_cm-1_per_GPa": 2.9, "kinetic_energy_and_motion": "O 47%, Ba 40%"}, {"frequency_cm-1": 131, "symmetry": "Au", "allowed_in": "infrared", "gruneisen_parameter": 1.5, "slope_cm-1_per_GPa": 2.8, "kinetic_energy_and_motion": "O 72%; turns GeO₄ groups"}, {"frequency_cm-1": 136, "symmetry": "Ag", "allowed_in": "Raman", "gruneisen_parameter": -0.1, "slope_cm-1_per_GPa": -0.2, "kinetic_energy_and_motion": "O 79%; turns GeO₄ groups"}, {"frequency_cm-1": 138, "symmetry": "Ag", "allowed_in": "Raman", "gruneisen_parameter": 1.4, "slope_cm-1_per_GPa": 2.8, "kinetic_energy_and_motion": "O 43%, Ge 41%, Ba 15%; shifts GeO₄ groups"}, {"frequency_cm-1": 143, "symmetry": "Bu", "allowed_in": "infrared", "gruneisen_parameter": 2.2, "slope_cm-1_per_GPa": 4.7, "kinetic_energy_and_motion": "Ba 48%, O 47%"}, {"frequency_cm-1": 145, "symmetry": "Bg", "allowed_in": "Raman", "gruneisen_parameter": 2.0, "slope_cm-1_per_GPa": 4.3, "kinetic_energy_and_motion": "O 62%, Ge 19%, Ba 19%"}, {"frequency_cm-1": 148, "symmetry": "Bg", "allowed_in": "Raman", "gruneisen_parameter": 0.7, "slope_cm-1_per_GPa": 1.5, "kinetic_energy_and_motion": "Ba 51%, O 40%"}, {"frequency_cm-1": 149, "symmetry": "Bu", "allowed_in": "infrared", "gruneisen_parameter": 1.9, "slope_cm-1_per_GPa": 4.2, "kinetic_energy_and_motion": "O 52%, Ba 42%"}, {"frequency_cm-1": 152, "symmetry": "Au", "allowed_in": "infrared", "gruneisen_parameter": 1.8, "slope_cm-1_per_GPa": 3.9, "kinetic_energy_and_motion": "O 54%, Ge 29%, Ba 16%"}, {"frequency_cm-1": 154, "symmetry": "Bu", "allowed_in": "infrared", "gruneisen_parameter": 1.0, "slope_cm-1_per_GPa": 2.3, "kinetic_energy_and_motion": "O 45%, Ba 44%"}, {"frequency_cm-1": 154, "symmetry": "Ag", "allowed_in": "Raman", "gruneisen_parameter": 1.7, "slope_cm-1_per_GPa": 3.9, "kinetic_energy_and_motion": "O 64%, Ge 27%"}, {"frequency_cm-1": 154, "symmetry": "Bg", "allowed_in": "Raman", "gruneisen_parameter": 1.4, "slope_cm-1_per_GPa": 3.2, "kinetic_energy_and_motion": "O 72%; turns GeO₄ groups"}, {"frequency_cm-1": 164, "symmetry": "Bu", "allowed_in": "infrared", "gruneisen_parameter": 1.4, "slope_cm-1_per_GPa": 3.3, "kinetic_energy_and_motion": "O 64%, Ba 28%"}, {"frequency_cm-1": 165, "symmetry": "Au", "allowed_in": "infrared", "gruneisen_parameter": 2.1, "slope_cm-1_per_GPa": 5.0, "kinetic_energy_and_motion": "O 53%, Ge 29%, Ba 18%"}, {"frequency_cm-1": 167, "symmetry": "Bg", "allowed_in": "Raman", "gruneisen_parameter": 1.3, "slope_cm-1_per_GPa": 3.2, "kinetic_energy_and_motion": "Ba 44%, O 31%, Ge 25%"}, {"frequency_cm-1": 170, "symmetry": "Ag", "allowed_in": "Raman", "gruneisen_parameter": 2.53, "slope_cm-1_per_GPa": 6.3, "kinetic_energy_and_motion": "O 40%, Ge 34%, Ba 25%; shifts GeO₄ groups"}, {"frequency_cm-1": 173, "symmetry": "Bu", "allowed_in": "infrared", "gruneisen_parameter": 1.86, "slope_cm-1_per_GPa": 4.7, "kinetic_energy_and_motion": "O 59%, Ge 22%, Ba 20%"}, {"frequency_cm-1": 175, "symmetry": "Au", "allowed_in": "infrared", "gruneisen_parameter": 0.87, "slope_cm-1_per_GPa": 2.2, "kinetic_energy_and_motion": "O 57%, Ge 32%"}, {"frequency_cm-1": 183, "symmetry": "Bg", "allowed_in": "Raman", "gruneisen_parameter": 1.95, "slope_cm-1_per_GPa": 5.2, "kinetic_energy_and_motion": "O 52%, Ge 39%; shifts GeO₄ groups"}, {"frequency_cm-1": 184, "symmetry": "Ag", "allowed_in": "Raman", "gruneisen_parameter": 0.37, "slope_cm-1_per_GPa": 1.0, "kinetic_energy_and_motion": "O 84%; turns GeO₄ groups"}, {"frequency_cm-1": 188, "symmetry": "Au", "allowed_in": "infrared", "gruneisen_parameter": 1.07, "slope_cm-1_per_GPa": 3.0, "kinetic_energy_and_motion": "O 83%, Ge 16%; turns GeO₄ groups"}, {"frequency_cm-1": 192, "symmetry": "Bg", "allowed_in": "Raman", "gruneisen_parameter": 0.45, "slope_cm-1_per_GPa": 1.3, "kinetic_energy_and_motion": "O 85%; turns GeO₄ groups"}, {"frequency_cm-1": 278, "symmetry": "Ag", "allowed_in": "Raman", "gruneisen_parameter": 0.56, "slope_cm-1_per_GPa": 2.3, "kinetic_energy_and_motion": "O 97%; bends GeO₄ groups"}, {"frequency_cm-1": 281, "symmetry": "Bu", "allowed_in": "infrared", "gruneisen_parameter": 0.49, "slope_cm-1_per_GPa": 2.0, "kinetic_energy_and_motion": "O 96%; bends GeO₄ groups"}, {"frequency_cm-1": 285, "symmetry": "Au", "allowed_in": "infrared", "gruneisen_parameter": 0.31, "slope_cm-1_per_GPa": 1.3, "kinetic_energy_and_motion": "O 98%; bends GeO₄ groups"}, {"frequency_cm-1": 296, "symmetry": "Au", "allowed_in": "infrared", "gruneisen_parameter": 0.54, "slope_cm-1_per_GPa": 2.3, "kinetic_energy_and_motion": "O 97%; bends GeO₄ groups"}, {"frequency_cm-1": 300, "symmetry": "Bg", "allowed_in": "Raman", "gruneisen_parameter": 0.39, "slope_cm-1_per_GPa": 1.7, "kinetic_energy_and_motion": "O 99%; bends GeO₄ groups"}, {"frequency_cm-1": 306, "symmetry": "Ag", "allowed_in": "Raman", "gruneisen_parameter": 0.32, "slope_cm-1_per_GPa": 1.4, "kinetic_energy_and_motion": "O 99%; bends GeO₄ groups"}, {"frequency_cm-1": 309, "symmetry": "Bg", "allowed_in": "Raman", "gruneisen_parameter": 0.31, "slope_cm-1_per_GPa": 1.4, "kinetic_energy_and_motion": "O 94%; bends GeO₄ groups"}, {"frequency_cm-1": 319, "symmetry": "Bu", "allowed_in": "infrared", "gruneisen_parameter": 0.38, "slope_cm-1_per_GPa": 1.8, "kinetic_energy_and_motion": "O 80%, Ge 20%; bends GeO₄ groups"}, {"frequency_cm-1": 330, "symmetry": "Bu", "allowed_in": "infrared", "gruneisen_parameter": 0.18, "slope_cm-1_per_GPa": 0.9, "kinetic_energy_and_motion": "O 71%, Ge 29%; bends GeO₄ groups"}, {"frequency_cm-1": 333, "symmetry": "Au", "allowed_in": "infrared", "gruneisen_parameter": 0.09, "slope_cm-1_per_GPa": 0.4, "kinetic_energy_and_motion": "O 69%, Ge 31%; bends GeO₄ groups"}, {"frequency_cm-1": 338, "symmetry": "Bu", "allowed_in": "infrared", "gruneisen_parameter": 0.09, "slope_cm-1_per_GPa": 0.4, "kinetic_energy_and_motion": "O 67%, Ge 32%; bends GeO₄ groups"}, {"frequency_cm-1": 347, "symmetry": "Au", "allowed_in": "infrared", "gruneisen_parameter": 0.38, "slope_cm-1_per_GPa": 2.0, "kinetic_energy_and_motion": "O 67%, Ge 32%; bends GeO₄ groups"}, {"frequency_cm-1": 349, "symmetry": "Ag", "allowed_in": "Raman", "gruneisen_parameter": 0.12, "slope_cm-1_per_GPa": 0.6, "kinetic_energy_and_motion": "O 75%, Ge 24%; bends GeO₄ groups"}, {"frequency_cm-1": 362, "symmetry": "Bg", "allowed_in": "Raman", "gruneisen_parameter": 0.03, "slope_cm-1_per_GPa": 0.1, "kinetic_energy_and_motion": "O 73%, Ge 25%; bends GeO₄ groups"}, {"frequency_cm-1": 363, "symmetry": "Ag", "allowed_in": "Raman", "gruneisen_parameter": 0.01, "slope_cm-1_per_GPa": 0.1, "kinetic_energy_and_motion": "O 76%, Ge 23%; bends GeO₄ groups"}, {"frequency_cm-1": 365, "symmetry": "Bg", "allowed_in": "Raman", "gruneisen_parameter": 0.2, "slope_cm-1_per_GPa": 1.1, "kinetic_energy_and_motion": "O 81%, Ge 17%; bends GeO₄ groups"}, {"frequency_cm-1": 375, "symmetry": "Bu", "allowed_in": "infrared", "gruneisen_parameter": 0.46, "slope_cm-1_per_GPa": 2.5, "kinetic_energy_and_motion": "O 80%, Ge 19%; bends GeO₄ groups"}, {"frequency_cm-1": 384, "symmetry": "Ag", "allowed_in": "Raman", "gruneisen_parameter": 0.54, "slope_cm-1_per_GPa": 3.0, "kinetic_energy_and_motion": "O 73%, Ge 25%; bends GeO₄ groups"}, {"frequency_cm-1": 388, "symmetry": "Au", "allowed_in": "infrared", "gruneisen_parameter": 0.24, "slope_cm-1_per_GPa": 1.4, "kinetic_energy_and_motion": "O 87%; bends GeO₄ groups"}, {"frequency_cm-1": 410, "symmetry": "Bg", "allowed_in": "Raman", "gruneisen_parameter": 0.62, "slope_cm-1_per_GPa": 3.7, "kinetic_energy_and_motion": "O 81%, Ge 17%; bends GeO₄ groups"}, {"frequency_cm-1": 667, "symmetry": "Ag", "allowed_in": "Raman", "gruneisen_parameter": 0.77, "slope_cm-1_per_GPa": 7.6, "kinetic_energy_and_motion": "O 82%, Ge 18%; stretches Ge–O antisymmetrically"}, {"frequency_cm-1": 677, "symmetry": "Bg", "allowed_in": "Raman", "gruneisen_parameter": 0.76, "slope_cm-1_per_GPa": 7.5, "kinetic_energy_and_motion": "O 82%, Ge 18%; stretches Ge–O antisymmetrically"}, {"frequency_cm-1": 678, "symmetry": "Bu", "allowed_in": "infrared", "gruneisen_parameter": 0.79, "slope_cm-1_per_GPa": 7.9, "kinetic_energy_and_motion": "O 83%, Ge 16%; stretches Ge–O antisymmetrically"}, {"frequency_cm-1": 700, "symmetry": "Au", "allowed_in": "infrared", "gruneisen_parameter": 0.8, "slope_cm-1_per_GPa": 8.2, "kinetic_energy_and_motion": "O 81%, Ge 18%; stretches Ge–O antisymmetrically"}, {"frequency_cm-1": 701, "symmetry": "Bu", "allowed_in": "infrared", "gruneisen_parameter": 0.78, "slope_cm-1_per_GPa": 8.0, "kinetic_energy_and_motion": "O 82%, Ge 18%; stretches Ge–O antisymmetrically"}, {"frequency_cm-1": 704, "symmetry": "Bg", "allowed_in": "Raman", "gruneisen_parameter": 0.75, "slope_cm-1_per_GPa": 7.8, "kinetic_energy_and_motion": "O 81%, Ge 19%; stretches Ge–O antisymmetrically"}, {"frequency_cm-1": 704, "symmetry": "Ag", "allowed_in": "Raman", "gruneisen_parameter": 0.77, "slope_cm-1_per_GPa": 8.0, "kinetic_energy_and_motion": "O 82%, Ge 18%; stretches Ge–O antisymmetrically"}, {"frequency_cm-1": 712, "symmetry": "Au", "allowed_in": "infrared", "gruneisen_parameter": 0.75, "slope_cm-1_per_GPa": 7.8, "kinetic_energy_and_motion": "O 85%; stretches Ge–O"}, {"frequency_cm-1": 727, "symmetry": "Ag", "allowed_in": "Raman", "gruneisen_parameter": 0.61, "slope_cm-1_per_GPa": 6.6, "kinetic_energy_and_motion": "O 81%, Ge 19%; stretches Ge–O antisymmetrically"}, {"frequency_cm-1": 732, "symmetry": "Bu", "allowed_in": "infrared", "gruneisen_parameter": 0.79, "slope_cm-1_per_GPa": 8.5, "kinetic_energy_and_motion": "O 85%, Ge 15%; stretches Ge–O antisymmetrically"}, {"frequency_cm-1": 739, "symmetry": "Au", "allowed_in": "infrared", "gruneisen_parameter": 0.56, "slope_cm-1_per_GPa": 6.1, "kinetic_energy_and_motion": "O 84%, Ge 16%; stretches Ge–O antisymmetrically"}, {"frequency_cm-1": 739, "symmetry": "Bg", "allowed_in": "Raman", "gruneisen_parameter": 0.49, "slope_cm-1_per_GPa": 5.3, "kinetic_energy_and_motion": "O 82%, Ge 18%; stretches Ge–O antisymmetrically"}, {"frequency_cm-1": 753, "symmetry": "Ag", "allowed_in": "Raman", "gruneisen_parameter": 0.64, "slope_cm-1_per_GPa": 7.0, "kinetic_energy_and_motion": "O 99%; stretches Ge–O symmetrically"}, {"frequency_cm-1": 757, "symmetry": "Bg", "allowed_in": "Raman", "gruneisen_parameter": 0.74, "slope_cm-1_per_GPa": 8.2, "kinetic_energy_and_motion": "O 98%; stretches Ge–O symmetrically"}, {"frequency_cm-1": 761, "symmetry": "Bu", "allowed_in": "infrared", "gruneisen_parameter": 0.46, "slope_cm-1_per_GPa": 5.1, "kinetic_energy_and_motion": "O 96%; stretches Ge–O"}, {"frequency_cm-1": 763, "symmetry": "Au", "allowed_in": "infrared", "gruneisen_parameter": 0.63, "slope_cm-1_per_GPa": 7.1, "kinetic_energy_and_motion": "O 95%; stretches Ge–O"}], "bulk_modulus_GPa": 68, "percent_change_of_axes_for_1_percent_of_volume": {"a": 0.45, "b": 0.24, "c": 0.24}}, "ground_state": {"method": "r²SCAN", "program": "dft", "energy_above_hull_meV_per_atom": 0, "magnetic_order": "none"}, "notes_on_the_results": {"notes": ["A separate calculation of its harmonic spectrum, by frozen waves, found no imaginary mode at its own wavevectors."]}, "run_times": {"this_property": ["r²SCAN relaxation in a fixed cell, 7 runs (28 atoms, 90 k-points): from 25 s (2 steps) to 46 s (5 steps) on 16 vCPUs (AMD EPYC), summing to 3.9 min.", "r²SCAN DFPT Γ-point phonons with their ground state, 3 runs (28 atoms, 24 k-points): 61 to 74 s each on 16 vCPUs, summing to 3.4 min.", "Together these used 2.0 vCPU-hours."]}}